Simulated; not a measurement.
{"property": "formation energy and charge levels of a defect in a 2D semiconductor or insulator", "host": "monolayer WS₂ (2H) under 4% biaxial tension", "formula": "WS2", "defect": "Sn on a site of W", "symbol": "Sn_W", "series": ["Atoms on a site of W, in monolayer WS₂ under 4% biaxial tension, with what is put in changing", "Sn_W in monolayer WS₂, with the biaxial strain changing"], "method": "Plane-wave PAW DFT in our DFT code, on a free-standing monolayer that repeats only in its plane, with no symmetry and no vibrations. r²SCAN+rVV10 made 64 rough relaxations in a cell of 48 sites at one k-point, from different sites, remade bonds, random moves and net spins, and from the lowest neutral shapes among 120 relaxations in a learned potential. The search had no starts from the learned potential PET-MAD. In 3,051 other cases its starts gave a neutral form over 0.1 eV (4% of a typical gap) below the other first starts' in 1.0%, and such a form of another defect in 2.4%. That test covered only neutral states. r²SCAN+rVV10 relaxed the lowest few at each charge in the main cell of 108 sites at Γ, and HSE06, which has no dispersion here, relaxed the lowest few of those, and each charge's shape at the next. r²SCAN+rVV10 also tried HSE06's lowest. rev-vdW-DF2 relaxed only r²SCAN+rVV10's lowest, or failing that HSE06's. Each of these three functionals has its own lattice, which is strained and held. Forces were brought under 0.025 eV/Å. The charges from −2 to +2 were tried. The screened hybrid is a single point on HSE06's structure. It is r²SCAN with a share of exact exchange that follows the sheet's calculated screening, from 6% at short range to 100% at long range. Spin–orbit coupling is only in the values that name it, which are single points with any moment along the normal. Each listed charge's lowest state in the main cell was tested by our DFT code's search for lower electronic states. A charged cell is corrected to a lone defect by our own form of the dielectric-slab correction (after Komsa and others, Phys. Rev. X 4, 031044), with r²SCAN+rVV10's static polarisabilities and the far atoms' potentials.", "lab_check_and_known_error": "This kind missed its lab check for levels, sites and ionisation energies, and passed it for the type of doping. The levels were measured by tunnelling in Mo and W dichalcogenides on substrates, while these sheets are free, and are themselves uncertain by 0.1 to 0.35 eV. With spin–orbit shifts added, HSE06's one-electron levels missed 21 measured depths by 0.30 eV on average (14% of the gap, against a mark of 10%), mostly by being shallower, and ordered 87% of clearly different pairs rightly. Its charge transition levels missed 12 by 0.29 eV (15%), the screened hybrid's by 0.27 (14%), and both ordered only 55% rightly. HSE06 had the measured type of doping in 24 of 26 cases, and the site, shape or spin in 10 of 14, some of them measured on thicker crystals, and two hosts' ionisation energies missed by 3% on average. Before doubtful measurements were set aside those were 25 of 29, 10 of 15 and, for three hosts, 6%. No formation energy was checked against a measurement. In r²SCAN+rVV10, and mostly in Mo and W dichalcogenides, a cell about twice as large moved formation energies and levels by 0.02 eV on average (under 1% of the mean energy or gap), though a shallow carrier's can move by 0.2. In that functional VASP repeated 49 formation energies to 0.02 eV on average (0.7% of their mean size), and 99 levels to under 0.01 eV (0.3% of the gap). In 59 cases from across this kind, a search with three times the starts found an HSE06 state that was over 0.1 eV lower (4% of a typical gap) at 10 of 195 charges, by up to 0.85 eV, though at none in a Mo or W dichalcogenide.", "definitions": "A defect counts as named while its guests stay near their sites and no other atom leaves its own by most of a bond. Other defects of the same atoms, such as swaps, weren't searched in full. Charge transition levels are thermodynamic, between the lowest shapes and spins found at each charge, and include the weakly screened energy of charging a sheet in vacuum. Of the band gaps, only the screened hybrid's and G₀W₀'s have that energy too, so a level just beyond another method's edge (a negative depth) can be inside a free sheet's gap. The screened hybrid's depths can be a few tenths of an eV too large, as its gap is mostly wider than G₀W₀'s and lacks spin–orbit coupling. A substrate or a dielectric would narrow the gap, and make donors and acceptors shallower. A carrier spreads over the cell if its mean weight on the outer half of the atoms is over 60% of that on all. A charge that is only such a carrier isn't counted, and a method that doesn't hold a charge has no value for its levels. A defect that is positive at mid-gap acts as a donor, and one that is negative as an acceptor, while a neutral one may still be a deep trap. There two charges are given where a level lies within 0.1 eV, and a neutral defect's spread carrier counts as given up. The screening length is 2π times the in-plane polarisability. One-electron levels are Kohn–Sham eigenvalues above that method's valence band, aligned by the far atoms with no charge correction. They're among the ten bands on either side of the last filled one, less those that spread over the cell. Without spin or spin–orbit coupling each holds two electrons. HSE06's solid reservoirs have r²SCAN+rVV10's cells, which are scaled to its own minimum unless they hold layers, chains or molecules. In a limit that is rich in one of the host's elements, the monolayer sets the other's, and no further compound is considered. A method in which the monolayer is unstable against its elements has no such limits. Heights count from the bent sheet, and nearest atoms are in Å from the defect's middle, with z along the normal. Moments are Hirshfeld's. A small v is a vacancy.", "notes": ["Sn_W(+1) has another spin within 0.05 eV in HSE06, so its spin is undecided.", "Sn_W(0) has another spin within 0.05 eV in HSE06, so its spin is undecided.", "At the charge +2, HSE06 didn't hold a further hole at the defect.", "In the screened hybrid the charge -2 is stable over less than 0.15 eV, which is within the method's error."], "host_values": {"lattice_constants_Å": {"HSE06": [3.285], "r²SCAN+rVV10": [3.297], "rev-vdW-DF2": [3.3]}, "bonds_in_HSE06_Å": {"W–S": [2.43]}, "band_gap_eV": {"HSE06": 1.38, "screened hybrid": 1.91, "r²SCAN+rVV10": 1.02, "rev-vdW-DF2": 1.01, "r²SCAN+rVV10 with spin–orbit coupling": 0.99}, "valence_band_from_the_vacuum_eV": {"HSE06": -5.89, "screened hybrid": -6.17, "r²SCAN+rVV10": -5.69, "rev-vdW-DF2": -5.74, "r²SCAN+rVV10 with spin–orbit coupling": -5.67}, "static_screening_length_in_r²SCAN+rVV10_Å": 41.2, "formation_energy_eV_per_formula_unit": {"HSE06": -2.58, "r²SCAN+rVV10": -2.39, "rev-vdW-DF2": -2.34}}, "formation_energy_when_neutral_eV": {"from α-Sn and bcc W": {"HSE06": 4.19, "r²SCAN+rVV10": 3.82, "rev-vdW-DF2": 3.87}, "on the two limits": "They are lower bounds, since a guest's own compounds with the host's elements may form first, which can raise them by several eV.", "W-rich, with Sn from α-Sn": {"HSE06": 4.19, "r²SCAN+rVV10": 3.82, "rev-vdW-DF2": 3.87}, "S-rich, with Sn from α-Sn": {"HSE06": 1.6, "r²SCAN+rVV10": 1.43, "rev-vdW-DF2": 1.52}}, "charge_with_the_Fermi_level_at_mid_gap": {"HSE06": "0 or -1", "screened hybrid": "0 or -1", "r²SCAN+rVV10": "0 or -1", "rev-vdW-DF2": "0 or -1"}, "charges_stable_within_the_gap": {"HSE06": [0, -1], "screened hybrid": [1, 0, -1, -2]}, "charge_transition_levels": [{"transition": "(+1/0)", "from_the_vacuum_eV": {"HSE06": -5.97, "screened hybrid": -5.98, "r²SCAN+rVV10": -5.96, "rev-vdW-DF2": -6.07, "r²SCAN+rVV10 with spin–orbit coupling": -5.96}, "above_the_valence_band_eV": {"HSE06": -0.09, "screened hybrid": 0.19, "r²SCAN+rVV10": -0.27, "rev-vdW-DF2": -0.33, "r²SCAN+rVV10 with spin–orbit coupling": -0.28}, "below_the_conduction_band_eV": {"HSE06": 1.47, "screened hybrid": 1.72, "r²SCAN+rVV10": 1.29, "rev-vdW-DF2": 1.34, "r²SCAN+rVV10 with spin–orbit coupling": 1.27}}, {"transition": "(0/-1)", "from_the_vacuum_eV": {"HSE06": -5.14, "screened hybrid": -5.15, "r²SCAN+rVV10": -5.15, "rev-vdW-DF2": -5.23, "r²SCAN+rVV10 with spin–orbit coupling": -5.14}, "above_the_valence_band_eV": {"HSE06": 0.75, "screened hybrid": 1.02, "r²SCAN+rVV10": 0.54, "rev-vdW-DF2": 0.51, "r²SCAN+rVV10 with spin–orbit coupling": 0.53}, "below_the_conduction_band_eV": {"HSE06": 0.63, "screened hybrid": 0.89, "r²SCAN+rVV10": 0.48, "rev-vdW-DF2": 0.5, "r²SCAN+rVV10 with spin–orbit coupling": 0.45}}, {"transition": "(-1/-2)", "from_the_vacuum_eV": {"HSE06": -4.27, "screened hybrid": -4.29, "r²SCAN+rVV10": -4.3, "rev-vdW-DF2": -4.35, "r²SCAN+rVV10 with spin–orbit coupling": -4.27}, "above_the_valence_band_eV": {"HSE06": 1.61, "screened hybrid": 1.88, "r²SCAN+rVV10": 1.39, "rev-vdW-DF2": 1.38, "r²SCAN+rVV10 with spin–orbit coupling": 1.4}, "below_the_conduction_band_eV": {"HSE06": -0.23, "screened hybrid": 0.03, "r²SCAN+rVV10": -0.38, "rev-vdW-DF2": -0.38, "r²SCAN+rVV10 with spin–orbit coupling": -0.42}}], "agreement_of_the_methods": "HSE06, r²SCAN+rVV10 and rev-vdW-DF2 agree on the sign of the formation energy from the elements, and span 0.37 eV, or 9% of the largest. HSE06, screened hybrid, r²SCAN+rVV10 and rev-vdW-DF2 agree on its charge at mid-gap, though a level lies close to there. From the vacuum, the 4 functionals' (+1/0) levels span 0.11 eV, or 8% of HSE06's gap. From the vacuum, the 4 functionals' (0/-1) levels span 0.09 eV, or 7% of HSE06's gap. From the vacuum, the 4 functionals' (-1/-2) levels span 0.08 eV, or 6% of HSE06's gap.", "states": [{"charge": 1, "method": "HSE06", "net_spin_μB": 3, "structure": "One Sn lies on a site of W, with 6 S at 2.59 Å and 6 W at 3.44 Å.", "largest_moments_μB": ["W 0.37", "W 0.37", "W 0.37", "W 0.37", "W 0.37", "W 0.37", "Sn 0.14"], "Bader_charges_e": ["Sn +1.58"], "one_electron_levels_in_the_gap_eV": {"HSE06": ["1.08: up, empty, 80% on W, 20% on S", "0.51: down, empty, 61% on W, 29% on S, 11% on Sn", "0.57 (×2): down, empty, 63% on W, 34% on S"], "r²SCAN+rVV10 with spin–orbit coupling": ["0.10: empty", "0.13: empty", "0.27: empty", "0.78: empty"]}, "charge_correction_eV": 0.71, "nearest_atoms": ["Sn 0.00 0.00 0.00", "S 1.81 -1.04 1.52", "S 1.81 -1.05 -1.52", "S 0.00 2.09 1.52", "S 0.00 2.09 -1.53", "S -1.81 -1.04 1.52", "S -1.81 -1.05 -1.53", "W 1.76 -2.95 0.00", "W 3.44 -0.04 0.00", "W -1.68 3.00 0.00", "W -3.43 -0.04 0.00", "W 1.68 3.00 0.00", "W -1.75 -2.96 0.00"], "next_states_found": [{"higher_by_eV": {"HSE06": 0.02}, "net_spin_μB": 1, "structure": "One Sn lies on a site of W, with 6 S at 2.58 Å and 6 W at 3.44 Å. Its moments are opposed (a broken-symmetry state), so this isn't a true gap between multiplets."}]}, {"charge": 0, "method": "HSE06", "net_spin_μB": 2, "structure": "One Sn lies on a site of W, with 6 S at 2.56 (×4) and 2.64 (×2) Å and 6 W at 3.41 (×2), 3.42 (×2) and 3.47 (×2) Å.", "largest_moments_μB": ["W 0.39", "W 0.39", "W 0.38", "W 0.38", "Sn 0.10"], "Bader_charges_e": ["Sn +1.57"], "one_electron_levels_in_the_gap_eV": {"HSE06": ["0.01: up, filled, 63% on W, 33% on S", "1.22: up, empty, 79% on W, 20% on S", "0.00: down, filled, 63% on W, 34% on S", "0.67: down, empty, 62% on W, 30% on S, 8% on Sn", "0.72: down, empty, 63% on W, 34% on S"], "r²SCAN+rVV10 with spin–orbit coupling": ["0.02 (×2): filled", "0.22: empty", "0.35: empty"]}, "nearest_atoms": ["Sn 0.00 0.00 0.00", "S 0.00 2.06 -1.52", "S 1.79 -1.03 -1.52", "S 0.00 2.06 1.52", "S 1.79 -1.03 1.52", "S -1.87 -1.08 1.52", "S -1.87 -1.08 -1.52", "W 3.41 0.00 0.00", "W 1.71 2.95 0.00", "W -1.68 2.98 0.00", "W 1.74 -2.94 0.00", "W -3.47 -0.08 0.00", "W -1.80 -2.97 0.00"], "next_states_found": [{"higher_by_eV": {"HSE06": 0.02}, "net_spin_μB": 0, "structure": "One Sn lies on a site of W, with 6 S at 2.56 (×4) and 2.64 (×2) Å and 6 W at 3.40 (×2), 3.42 (×2) and 3.48 (×2) Å. Its moments are opposed (a broken-symmetry state), so this isn't a true gap between multiplets."}]}, {"charge": -1, "method": "HSE06", "net_spin_μB": 1, "structure": "One Sn lies on a site of W, with 6 S at 2.55 (×2) and 2.61 (×4) Å and 6 W at 3.41 (×2) and 3.44 (×4) Å.", "largest_moments_μB": ["W 0.40", "W 0.40", "W -0.06", "W -0.06"], "Bader_charges_e": ["Sn +1.56"], "one_electron_levels_in_the_gap_eV": {"HSE06": ["0.11 (×2): up, filled, 64% on W, 32% on S", "0.12 (×2): down, filled, 64% on W, 32% on S", "0.84: down, empty, 63% on W, 32% on S, 5% on Sn"], "r²SCAN+rVV10 with spin–orbit coupling": ["0.06 (×2): filled", "0.16 (×2): filled", "0.42: empty"]}, "charge_correction_eV": 0.71, "nearest_atoms": ["Sn 0.00 0.00 0.00", "S 1.77 -1.02 1.51", "S 1.77 -1.02 -1.51", "S 0.02 2.12 1.52", "S 0.02 2.12 -1.52", "S -1.83 -1.07 1.52", "S -1.83 -1.07 -1.52", "W 1.70 -2.95 0.00", "W 3.41 0.00 0.00", "W -1.65 3.02 0.00", "W -3.44 -0.08 0.00", "W 1.71 2.99 0.00", "W -1.73 -2.98 0.00"]}, {"charge": -2, "method": "HSE06", "net_spin_μB": 0, "structure": "One Sn lies on a site of W, with 6 S at 2.58 Å and 6 W at 3.43 Å.", "Bader_charges_e": ["Sn +1.57"], "one_electron_levels_in_the_gap_eV": {"HSE06": ["0.26 (×3): filled, 64% on W, 32% on S"], "r²SCAN+rVV10 with spin–orbit coupling": ["0.16 (×2): filled", "0.21 (×2): filled", "0.34 (×2): filled"]}, "charge_correction_eV": 2.87, "nearest_atoms": ["Sn 0.00 0.00 0.00", "S 0.00 2.09 -1.51", "S -1.81 -1.04 -1.51", "S 0.00 2.09 1.51", "S 1.81 -1.05 1.51", "S 1.81 -1.05 -1.51", "S -1.81 -1.04 1.51", "W 3.43 -0.02 0.00", "W 1.69 2.98 0.00", "W -1.73 -2.96 0.00", "W 1.73 -2.96 0.00", "W -1.70 2.98 0.00", "W -3.43 -0.02 0.00"]}], "lowest_neutral_shapes_of_the_search": [{"method": "r²SCAN+rVV10, roughly, in the small cell", "above_the_lowest_eV": 0.0, "net_spin_μB": 2, "structure": "One Sn lies on a site of W, with 6 S at 2.57 (×4) and 2.62 (×2) Å and 6 W at 3.41 (×2), 3.42 (×3) and 3.44 Å."}, {"method": "r²SCAN+rVV10, roughly, in the small cell", "above_the_lowest_eV": 1.64, "net_spin_μB": 0, "structure": "One Sn lies 0.71 Å sideways from a site of W, with 6 S at 2.49 (×4) and 2.78 (×2) Å and 4 W at 2.85 (×2) and 3.53 (×2) Å. Of the host's atoms, these have drawn together: S–S from 3.04 to 2.11 Å."}], "run_times": ["r²SCAN+rVV10 single point in our DFT code (48 atoms): 14 s on 4 vCPUs (AMD EPYC).", "r²SCAN+rVV10 rough relaxations of the search, up to eight in turn, in our DFT code, 16 runs (48 atoms): 50 to 960 s each on 4 vCPUs (AMD EPYC 9755).", "relaxations with a learned potential, and not DFT (48 atoms): 11 s on one shared H100.", "r²SCAN+rVV10 single point in our DFT code, 6 runs (108 atoms): 31 to 120 s each on 16 vCPUs (AMD EPYC, AMD EPYC 9755, Intel Xeon).", "r²SCAN+rVV10 relaxation in our DFT code, 8 runs (108 atoms): 82 to 241 s each on 16 vCPUs (AMD EPYC 9755, Intel Xeon 6975P-C).", "HSE06 single point in our DFT code (108 atoms): 100 s on 16 vCPUs (AMD EPYC).", "HSE06 relaxation in our DFT code, 8 runs (108 atoms): 13 to 23 s each on one H100.", "HSE06 search for a lower electronic state in our DFT code, 4 runs (108 atoms): 32 to 65 s each on one H100.", "r²SCAN+rVV10 search for a lower electronic state in our DFT code, 5 runs (108 atoms): 339 to 933 s each on 16 vCPUs (AMD EPYC 9755, Intel Xeon 6975P-C).", "screened hybrid single point in our DFT code (108 atoms): 735 s on 16 vCPUs (AMD EPYC).", "screened hybrid single point with a search for a lower electronic state in our DFT code, 4 runs (108 atoms): 33 to 81 s each on one H100.", "rev-vdW-DF2 single point in our DFT code (108 atoms): 43 s on 16 vCPUs (Intel Xeon).", "rev-vdW-DF2 relaxation with a search for a lower electronic state in our DFT code, 4 runs (108 atoms): 77 to 322 s each on 16 vCPUs (AMD EPYC 9755).", "r²SCAN+rVV10 spin–orbit single point in our DFT code (108 atoms): 14 s on one H100.", "r²SCAN+rVV10 spin–orbit single point with a search for a lower electronic state in our DFT code, 4 runs (108 atoms): 20 to 37 s each on one H100."]}